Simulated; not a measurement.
{"formula": "NbNiS2", "space_group": "P2_1/c", "property": "orbital make-up of the electronic states", "method": {"name": "r²SCAN+rVV10, with Löwdin's projections of the states", "program": "our DFT code", "known_error": "In our tests on 61 crystals, our DFT code and VASP agreed within 0.05 eV on a centre and 1 point on a share nine times in ten, but another choice of orbitals often changes a share by 10 to 60% of itself, and typically moves a centre by 0.1 eV, or by 0.3 for an early metal's d and 0.7 for a metal's p."}, "notes": ["Our DFT code projects the states on free atoms' orbitals, made orthogonal by Löwdin's method, and our own script averages over energy, so counts and shares are approximate.", "A shell's centre is the mean energy of the middle 80% of its filled states, over all its element's atoms, and its marks are the means around their 10% and 90% points. Its count includes its share of the bonds, so a formally empty shell has one too.", "Energies are from the Fermi level, and states are counted down to −12 eV, or −17 for Nb 4d and S 3p. A shell may have gaps between its marks, so its centre is a mean and needn't be a level. Weight in a distant band can pull a mark far out, and the centre too.", "Densities of states are of both spins, and are converged to about 5%, except beside narrow peaks and in dips. Those at the Fermi level are averaged over about 0.1 eV, so beside a steep edge they take in its tail.", "The rest of the states lies in shells that aren't named, such as most elements' outer s, or in no orbital, as between the atoms. Most metals' empty p shells aren't projected on, so their neighbours' counts and shares take in part of that weight."], "caution": "The crystal's structure or ground state is in some doubt; see the notes after the results.", "values": {"filled_shells": {"Ni 3d": {"electrons_per_atom": 8.8, "centre_eV": -2.15, "lower_mark_eV": -4.7, "upper_mark_eV": -0.7}, "Nb 4d": {"electrons_per_atom": 4.2, "centre_eV": -3.54, "lower_mark_eV": null, "upper_mark_eV": -0.7}, "S 3p": {"electrons_per_atom": 4.5, "centre_eV": -4.51, "lower_mark_eV": -6.5, "upper_mark_eV": -1.5}}, "states_at_the_fermi_level_per_eV_per_atom": 0.16, "mean_states_per_eV_per_atom_in_ranges_from_the_fermi_level": {"−1.5 to 0 eV": 0.8, "−0.3 to 0 eV": 0.33, "0 to 0.3 eV": 0.26, "0 to 1.5 eV": 0.46}, "shares_at_the_fermi_level_percent": {"Nb 4d": 53, "Ni 3d": 27, "S 3p": 16, "the rest": 4}, "states_at_the_fermi_level_per_eV_per_atom_of_its_element": {"Ni 3d": 0.18, "Nb 4d": 0.35, "S 3p": 0.053}}, "structure": {"cell": {"a": 7.308, "b": 5.907, "c": 7.641, "beta": 122.61}, "sites": [["Ni", "4e", 0.1499, 0.1372, 0.0787], ["Nb", "4e", 0.0341, 0.5241, 0.2084], ["S", "4e", 0.2007, 0.7464, 0.5687], ["S", "4e", 0.3156, 0.2365, 0.416]], "relaxed_in": "r²SCAN+rVV10", "starting_structure": "a calculated one from the Alexandria database"}, "ground_state": {"method": "r²SCAN+rVV10", "program": "our DFT code", "energy_above_hull_meV_per_atom": 167, "magnetic_order": "none"}, "notes_on_the_results": {"notes": ["Part of Nb 4d lies far down, among the s bands, which pull its lower mark down to −9.0 eV, so that isn't given as a value.", "Within 1.5 eV of the Fermi level the density of states, per eV and atom and averaged over about 0.1 eV, is highest (1.20) at −0.80 eV. It stays above half of that from −2.93 to −0.33 eV, which reaches beyond those 1.5 eV. Within 1.5 eV of the Fermi level it is lowest (0.15) at +0.05 eV.", "The remaining notes are on the crystal's structure and ground state.", "The ground state's bands, in r²SCAN+rVV10, touch or overlap only slightly, and that functional can close a real gap."]}, "run_times": {"this_property": ["Our DFT code, r²SCAN+rVV10 single point with density of states (16 atoms, 6×6×6 k-mesh, 1,100-point k-mesh for the density of states): 80 s on 16 vCPUs (Intel Xeon)."]}}